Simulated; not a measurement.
{"reaction": "RuCp(dmpd) → Ru(dmpd) + Cp", "what": "Loss of Cp from (cyclopentadienyl)(2,4-dimethylpentadienyl)ruthenium as a radical, in the gas", "ligands": {"Cp": "cyclopentadienyl", "dmpd": "2,4-dimethylpentadienyl"}, "about": "Each species is calculated as one uncharged molecule in vacuum, in its lowest form found, whatever its form in a real solid, liquid or vapour. Molecules are chosen to fill series, and some have never been made.", "series": ["Loss of X from Ru(dmpd)X as a radical, in the gas"], "method": {"program": "The DFT code, in Gaussian basis sets, with all electrons and scalar relativity (X2C).", "structures": "Shapes, conformers and spins were searched with the learned potential OrbMol-v2. The lowest few of each spin were then relaxed in PBE0-D3(BJ), which also gave the harmonic vibrations. That used x2c-TZVPPall on C and H, and the energies' basis on other atoms.", "energies": "Single points on those structures, each with a search for lower electronic states, in x2c-TZVPPall (quadruple zeta from K on) with added diffuse functions, and with no counterpoise correction. Open shells are unrestricted, and so is a singlet where that lowers it. Each species has the spin that is lowest in ωB97M-V, which is the main method. ωB97M(2) is a double hybrid. Its second-order term can fail badly for a partly filled d shell, above all in the first row.", "CCSD(T)": "On restricted Hartree–Fock orbitals, in x2c-TZVPPall, plus MP2's change on going to x2c-QZVPPall with added diffuse functions. Hf to Hg instead have cc-pwCVTZ-PP and cc-pwCVQZ-PP, with core potentials. The valence is correlated, with any shells just under it, and the rest is frozen. It isn't extrapolated to a complete basis.", "thermal_terms": "An ideal gas at 1 bar, of rigid rotors with PBE0-D3(BJ)'s unscaled harmonic vibrations. The entropy of modes under about 100 cm⁻¹ is damped by Grimme's formula. Only one conformer counts, so entropies and free energies of floppy molecules are rough. All the methods share these terms, and the spin–orbit shift.", "charges_and_bond_orders": "Intrinsic charges and spin populations come from the DFT code's own form of intrinsic atomic orbitals, and bond orders are Wiberg–Mayer indices in similar orbitals.", "spin_orbit_coupling": "Its shift is that of self-consistent two-component PBE0, in a triple-zeta basis with spin–orbit core potentials on heavy atoms. A light degenerate radical has its first-order lowering instead, and a free F, Cl or Br atom has its hydride's shift plus that lowering (an atom's from the DFT code's built-in PBE atom)."}, "check_against_measurements": "This reaction counts as unchecked, as the check had too few cases like it. On 30 measured transition metals' bond enthalpies (nearly all to F, Cl or methyl, and none of them to Zr or Hf), ωB97M-V is off by a mean of 18 kJ/mol (4.8%), and passes the marks that were set beforehand.", "check_of_the_search": "Of 139 random reactions that were searched again, with 2.5 times the effort and other random starts, 0 of 263 species and 2 of 32 saddles came out over 4 kJ/mol lower. The largest fall in a barrier was 41 kJ/mol (13%). The reaction enthalpies moved by a mean of 0.1 kJ/mol (0.04%). That leaves out 1 whose repeat hadn't ended.", "doubts": ["Some of these results are doubtful; see the notes after them."], "products_less_reactants": {"enthalpy_at_298_K_kJ_per_mol": {"ωB97M-V": 528.5, "PBE0-D3(BJ)": 515.9, "r²SCAN-D4": 507.6, "ωB97M(2)": 576.9, "CCSD(T)": 554.1}, "agreement": "The 5 values agree on its sign. They span 69 kJ/mol, or 13% of ωB97M-V's.", "its_parts_kJ_per_mol": {"ωB97M-V electronic energy": 547.6, "spin–orbit shift": -1.0, "PBE0-D3(BJ) zero-point energy": -23.9, "heating to 298 K": 5.8}, "PBE0-D3(BJ)_entropy_at_298_K_J_per_mol_K": 233, "ωB97M-V_Gibbs_energy_at_1_bar_kJ_per_mol": {"298 K": 459, "500 K": 412, "700 K": 365}, "D3(BJ)_dispersion's_part_of_PBE0's_value_kJ_per_mol": 20.4}, "the_broken_bond_in_PBE0-D3(BJ)": {"ligand": "Cp", "binds": "by 5 of its 5 possible donor atoms", "distances_Å": {"Ru–C": [2.167, 2.185, 2.187, 2.237, 2.238]}, "sum_of_those_bonds'_orders": 1.51, "ligand's_intrinsic_charge_e": -0.3, "ligand's_Bader_charge_e": -0.29, "electronic_energy_to_part_the_unrelaxed_fragments_kJ_per_mol": 572, "their_relaxation_afterwards_kJ_per_mol": {"the rest": -16, "the ligand": -20}}, "ceilings_on_the_rate": {"method": "A rough ceiling, as no path was searched: the equilibrium constant, times the rate at which the two products would rejoin if every collision of hard spheres 5 Å across did so, and at most kT/h. A barrier to rejoining, a change of spin or the need to line up makes the real rate lower, perhaps by powers of ten. It's the forward rate alone, in the high-pressure limit, so a small molecule at a reactor's pressure can be far slower, and a surface far faster. The rates aren't checked against measurements, and an error of 10 kJ/mol changes one 8-fold at 300 °C. The methods share their entropies, whose error can be tenfold too, and isn't in the spread.", "200 °C": {"log10_of_the_rate_per_s": {"PBE0-D3(BJ)": -35.0, "r²SCAN-D4": -34.1, "ωB97M(2)": -41.8, "CCSD(T)": -39.3}, "spread_across_methods_in_powers_of_ten": 7.6, "in_ωB97M-V": {"set_by": "the products' parting", "ΔH_kJ_per_mol": 529, "log10_of_the_prefactor_of_exp(−ΔH/RT)_per_s": 21.9}}, "300 °C": {"log10_of_the_rate_per_s": {"PBE0-D3(BJ)": -25.1, "r²SCAN-D4": -24.4, "ωB97M(2)": -30.7, "CCSD(T)": -28.6}, "spread_across_methods_in_powers_of_ten": 6.3, "in_ωB97M-V": {"set_by": "the products' parting", "ΔH_kJ_per_mol": 528, "log10_of_the_prefactor_of_exp(−ΔH/RT)_per_s": 21.8}}, "400 °C": {"log10_of_the_rate_per_s": {"PBE0-D3(BJ)": -18.2, "r²SCAN-D4": -17.5, "ωB97M(2)": -22.9, "CCSD(T)": -21.2}, "spread_across_methods_in_powers_of_ten": 5.4, "in_ωB97M-V": {"set_by": "the products' parting", "ΔH_kJ_per_mol": 527, "log10_of_the_prefactor_of_exp(−ΔH/RT)_per_s": 21.8}}}, "species": [{"species": "RuCp(dmpd)", "name": "(cyclopentadienyl)(2,4-dimethylpentadienyl)ruthenium", "formula": "C12H16Ru", "spin": "singlet", "spins_tried": ["singlet", "triplet", "quintet"], "starts_relaxed": {"by the learned potential": 46, "by DFT, until clearly higher": 7}, "in_PBE0-D3(BJ)": {"bonds_to_the_centre": [{"ligand": "Cp", "count": 1, "binds": "by 5 of its 5 possible donor atoms", "distances_Å": {"Ru–C": [2.167, 2.185, 2.187, 2.237, 2.238]}, "sum_of_those_bonds'_orders": 1.51, "ligand's_intrinsic_charge_e": -0.3}, {"ligand": "dmpd", "count": 1, "binds": "by 5 of its 5 possible donor atoms", "distances_Å": {"Ru–C": [2.146, 2.147, 2.151, 2.152, 2.172]}, "sum_of_those_bonds'_orders": 2.1, "ligand's_intrinsic_charge_e": -0.36}], "angles_degrees": {"Cp–Ru–dmpd": [174]}, "centre's_charge_e": {"intrinsic": 0.66, "Bader": 0.68}, "dipole_moment_D": 1.22, "highest_filled_level_eV": -5.73, "orbital_gap_eV": 5.5, "zero_point_energy_kJ_per_mol": 646.4, "entropy_at_298_K_J_per_mol_K": 456, "strongest_harmonic_infrared_bands_[cm⁻¹,km/mol]": [[389, 29], [819, 44], [1054, 25], [3039, 68], [3132, 85]], "atoms_Å": "Ru 0.000 0.000 0.000; C -1.984 0.391 -0.827; C -1.289 -0.542 -1.655; C -0.147 0.135 -2.178; C -0.146 1.465 -1.686; C -1.282 1.623 -0.850; H -2.894 0.193 -0.283; H -1.594 -1.551 -1.878; H 0.590 -0.295 -2.839; H 0.593 2.220 -1.903; H -1.561 2.521 -0.321; C 1.656 -1.367 0.150; C 2.039 -0.095 0.663; C 3.173 0.669 0.043; C 1.272 0.551 1.672; C -0.007 0.139 2.142; C -0.820 1.126 2.928; C -0.563 -1.113 1.753; H 1.445 -2.201 0.802; H 2.164 -1.661 -0.764; H 4.118 0.397 0.524; H 3.265 0.421 -1.015; H 3.042 1.748 0.136; H 1.574 1.561 1.931; H -0.531 2.157 2.717; H -1.881 1.011 2.701; H -0.695 0.949 4.000; H -1.622 -1.228 1.968; H -0.010 -2.035 1.854"}}, {"species": "Ru(dmpd)", "name": "(2,4-dimethylpentadienyl)ruthenium", "formula": "C7H11Ru", "spin": "doublet", "⟨S²⟩_in_ωB97M-V": 0.757, "spins_tried": ["doublet", "quartet", "sextet"], "electronic_energies_of_other_low_spins_over_this_one_kJ_per_mol": {"quartet": {"ωB97M-V": 29.6, "PBE0-D3(BJ)": 23.1, "r²SCAN-D4": 23.8, "ωB97M(2)": 49.8}}, "starts_relaxed": {"by the learned potential": 38, "by DFT, until clearly higher": 3}, "in_PBE0-D3(BJ)": {"bonds_to_the_centre": [{"ligand": "dmpd", "count": 1, "binds": "by 5 of its 5 possible donor atoms", "distances_Å": {"Ru–C": [2.037, 2.064, 2.111, 2.191, 2.217]}, "sum_of_those_bonds'_orders": 2.72, "ligand's_intrinsic_charge_e": -0.4}], "centre's_charge_e": {"intrinsic": 0.39, "Bader": 0.4}, "centre's_intrinsic_spin_population": 0.86, "dipole_moment_D": 1.85, "highest_filled_level_eV": -4.22, "orbital_gap_eV": 2.62, "zero_point_energy_kJ_per_mol": 417.2, "entropy_at_298_K_J_per_mol_K": 403, "strongest_harmonic_infrared_bands_[cm⁻¹,km/mol]": [[1016, 30], [3035, 64], [3060, 28], [3098, 24], [3123, 34]], "atoms_Å": "Ru 0.000 0.000 0.000; C -1.075 0.772 1.645; C -1.693 1.112 0.398; C -3.087 0.622 0.114; C -1.045 1.838 -0.669; C 0.339 2.012 -0.799; C 0.912 2.451 -2.113; C 1.204 1.616 0.296; H -1.667 0.120 2.282; H -0.471 1.477 2.204; H -3.301 -0.286 0.679; H -3.816 1.377 0.425; H -3.247 0.421 -0.947; H -1.643 2.010 -1.559; H 1.804 1.871 -2.359; H 1.222 3.500 -2.063; H 0.196 2.346 -2.929; H 1.105 2.084 1.271; H 2.253 1.491 0.016"}}, {"species": "Cp", "name": "cyclopentadienyl radical", "formula": "C5H5", "smiles": "[CH]1C=CC=C1", "spin": "doublet", "⟨S²⟩_in_ωB97M-V": 0.767}], "notes_on_the_results": {"doubts": ["ωB97M-V's reaction energy is 26 kJ/mol below CCSD(T)'s 573 (both electronic), so the main value is unsure.", "The reaction energy by ωB97M(2) lies 48 kJ/mol outside the range of ωB97M-V, PBE0-D3(BJ) and r²SCAN-D4. Either side may be wrong, as where one determinant describes a species badly."]}, "run_times": ["search over shapes, conformers and spins, with the learned potential OrbMol-v2, 3 runs (10 to 29 atoms): 20 to 229 s each on 4 vCPUs (AMD EPYC).", "PBE0-D3(BJ) relaxations and vibrations, in the DFT code (29 atoms): 720 s on 16 vCPUs (AMD EPYC).", "single points in four functionals, with PBE0's charges and bond orders, in the DFT code (29 atoms): 207 s on 16 vCPUs (AMD EPYC).", "PBE0-D3(BJ) relaxations and vibrations, in the DFT code (19 atoms): 634 s on 8 vCPUs (AMD EPYC).", "single points in four functionals, with PBE0's charges and bond orders, in the DFT code, 2 runs (19 atoms): 299 to 343 s each on 8 vCPUs (AMD EPYC).", "PBE0-D3(BJ) relaxations and vibrations, in the DFT code (10 atoms): 28 s on 4 vCPUs (AMD EPYC).", "single points in four functionals, with PBE0's charges and bond orders, in the DFT code (10 atoms): 54 s on 4 vCPUs (AMD EPYC).", "PBE0 single points without and with spin–orbit coupling, in the DFT code, 2 runs (19 to 29 atoms): 46 to 98 s each on 8 vCPUs (AMD EPYC).", "CCSD(T) in a triple-zeta basis, and MP2 in a quadruple-zeta one, in the DFT code, 2 runs (19 to 29 atoms): 90 to 127 s each on one H200.", "PBE0 single points without and with spin–orbit coupling, in the DFT code (10 atoms): 14 s on 4 vCPUs (AMD EPYC).", "CCSD(T) in a triple-zeta basis, and MP2 in a quadruple-zeta one, in the DFT code (10 atoms): 66 s on 8 vCPUs (AMD EPYC).", "PBE0-D3(BJ) single points of the two unrelaxed fragments, in the DFT code (19 atoms): 31 s on 8 vCPUs (AMD EPYC)."]}